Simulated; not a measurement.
{"formula": "PrP2", "space_group": "P2_1/c", "property": "band gap", "method": {"name": "HSE06, without phonons or spin–orbit coupling", "program": "our DFT code", "known_error": "In our tests HSE06 closed several narrow gaps, of up to 0.3 eV, and an optical one of 0.75 eV. A zero can also be false where the real crystal has a lower symmetry."}, "notes": ["The remaining notes are on the crystal's structure and ground state.", "Pr is calculated as trivalent, with its 4f electrons held in the core, so their moment and levels are left out. Its PAW file is pslibrary's, regenerated with an added f projector that was set by agreement with VASP."], "caution": "The crystal's structure or ground state is in some doubt; see the notes after the results.", "values": {"band_gap_eV": 0.0}, "structure": {"cell": {"a": 4.074, "b": 6.634, "c": 10.229, "beta": 105.35}, "sites": [["Pr", "4e", 0.0798, 0.1846, 0.3577], ["P", "4e", 0.3073, 0.6205, 0.4544], ["P", "4e", 0.4662, 0.1629, 0.6615]], "relaxed_in": "r²SCAN", "starting_structure": "a calculated one from the Materials Project"}, "ground_state": {"method": "r²SCAN", "program": "our DFT code", "energy_above_hull_meV_per_atom": 17, "band_gap_eV": 0.0, "magnetic_order_without_4f_moments": "none"}, "notes_on_the_results": {"notes": ["The bands touch, cross or nearly do, so any gap is under 0.05 eV.", "The band edges aren't followed once the gap has closed, so how far the bands overlap or have crossed is unknown.", "The remaining notes are on the crystal's structure and ground state.", "Learned potentials relaxed some other structures of this formula and put them higher, and DFT didn't calculate them, so one may still be lower.", "The ground state's bands, in r²SCAN, touch or overlap only slightly, and that functional can close a real gap."]}, "run_times": {"this_property": ["Our DFT code, HSE06 single point with band energies (12 atoms, 56 k-points, bands at 4 k-points): 2.6 min on 16 vCPUs (AMD EPYC)."]}}